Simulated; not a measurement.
{"formula": "Mg3HgO4", "space_group": "Cmmm", "property": "self-trapping of a carrier as a small polaron", "of": {"carrier": "electron"}, "method": {"name": "r²SCAN supercell at one k-point, searched from several distortions in PBEsol, with the carrier's self-interaction avoided by taking its energy from an orbital of the distorted, neutral cell and its forces from a run with a twentieth of it", "program": "VASP 6.6.1, with our DFT code for the permittivities", "known_error": "In 34 cases in oxides and halides, of which only three were free holes, it agreed with measurement on whether a carrier traps itself."}, "notes": ["A starting distortion around a single atom was calculated for Hg, and for no other element.", "Only a few of the crystal's bonds and sites were distorted, so a trap elsewhere isn't ruled out.", "The values leave out spin–orbit coupling.", "The remaining notes are on the crystal's structure and ground state.", "The gap in r²SCAN is typically 20 to 30% too narrow, by our tests."], "values": {"trapping_energy_eV": 0.0}, "structure": {"cell": {"a": 6.297, "b": 8.805, "c": 3.1}, "sites": [["Mg", "2a", 0, 0, 0], ["Mg", "4f", 0.25, 0.25, 0.5], ["Hg", "2b", 0.5, 0, 0], ["O", "4h", 0.2184, 0, 0.5], ["O", "4i", 0, 0.2371, 0]], "relaxed_in": "r²SCAN", "starting_structure": "a guess, made by putting other elements into a known structure and scaling its cell"}, "ground_state": {"method": "r²SCAN", "program": "our DFT code", "energy_above_hull_meV_per_atom": 171, "magnetic_order": "none"}, "notes_on_the_results": {"notes": ["The supercell has 96 atoms, and its images lie 10.8 Å apart. In that cell, at one mean-value k-point, away from Γ, VASP relaxed two starting distortions with PBEsol, in which none bound the electron, and then the likeliest of them with r²SCAN. In r²SCAN, at that k-point, the undistorted cell's lowest empty orbital is 59% on O, 33% on Hg and 7% on Mg, counting only what lies within spheres about the atoms, which would miss much of it if it is s-like.", "No self-trapped electron was found. From the likeliest starting structure it spread too far to count as localised in both functionals, even when the forces that it exerts on the atoms were artificially increased. So the trapping energy is given as 0. A large polaron, wider than the cell, isn't ruled out."]}, "run_times": {"this_property": ["Our DFT code, r²SCAN single point (8 atoms, 120 k-points): 4 s on 4 vCPUs (AMD EPYC).", "Our DFT code, r²SCAN DFPT Γ-point phonons, permittivity and Born charges with their ground state (8 atoms, 180 k-points, further k-points of its own for the field's response): 21 s on 16 vCPUs (AMD EPYC).", "pydefect, finite-size charge corrections, 2 runs: 2 s each on 4 vCPUs (AMD EPYC)."]}}